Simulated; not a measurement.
{"formula": "ZrB2", "space_group": "P6/mmm", "property": "pair of antisites", "of": {"defect": "B and Zr on each other's sites", "charge": 0}, "method": {"name": "r²SCAN supercell, relaxed in a fixed cell", "program": "dft", "known_error": "It wasn't checked against measurement; in seven tests a larger cell changed it by up to 0.34 eV, and may change it by more where the two atoms aren't neighbours or leave their sites."}, "notes": ["Two nearby atoms of unlike elements, from among B and Zr, were exchanged in a supercell of 81 atoms that repeats every 9.5 Å, and all atoms were relaxed in the fixed cell."], "caution": "Some of these results are doubtful; see the notes after them.", "structure": {"cell": {"a": 3.168, "c": 3.551}, "sites": [["Zr", "1a", 0, 0, 0], ["B", "2d", "1/3", "2/3", 0.5]], "relaxed_in": "r²SCAN", "starting_structure": "a measured one from the Crystallography Open Database"}, "values": {"energy_to_exchange_two_nearby_atoms_eV": 14.34}, "ground_state": {"method": "r²SCAN", "program": "dft", "energy_above_hull_meV_per_atom": 0, "magnetic_order": "none"}, "notes_on_the_results": {"notes": ["The cheapest pair that stays exchanged is B–Zr (4.07 Å), whose exchange takes 14.34 eV.", "The mean distance to the atoms that were nearest to each site goes from 1.83 to 2.40 Å with Zr on B's site and from 2.55 to 2.53 Å with B on Zr's site. The distances that shorten by 0.4 Å or more, to under 3.6 Å, are 1 Zr–Zr from 4.07 to 3.24 Å, 4 B–Zr from 3.17 to 2.49 Å, 1 B–B from 2.55 to 1.67 Å, 1 B–B from 2.55 to 1.81 Å, 1 B–B from 2.55 to 2.14 Å, 2 B–Zr from 4.07 to 3.35 Å and 11 more, which may include new bonds. Besides, 2 B and 1 Zr move by 0.9 to 1.5 Å.", "The defect shifts the Fermi level of so small a cell, so the energy can lie 0.5 eV above a lone defect's.", "A learned potential (PET-OMat) gave DFT its first guess, and found no other low minimum by pushing the atoms around this pair, leaving aside any in which it goes back. B–Zr (2.55 Å) doesn't count, since on relaxing one of the two atoms goes back to its own site."]}, "run_times": {"this_property": ["The learned potential PET-OMat, relaxations of a supercell with an antisite pair, 2 runs (81 atoms, 1 defect position): 25 to 49 s each on 16 vCPUs (AMD EPYC).", "r²SCAN relaxation in a fixed cell, 3 runs (81 atoms, 3×3×3 k-mesh): from 3.2 min (7 steps) to 16 min (14 steps) on 16 vCPUs (AMD EPYC), summing to 22 min.", "r²SCAN single point, 5 runs (81 atoms): from 93 s (3×3×3 k-mesh, spin-polarised) to 5.3 min (6×6×6 k-mesh) on 16 vCPUs (AMD EPYC), summing to 16 min.", "r²SCAN single point, 2 runs (3 atoms): 2 s (9×9×9 k-mesh) and 9 s (18×18×18 k-mesh) on 4 vCPUs (AMD EPYC).", "Together these used 11 vCPU-hours.", "Its runs, timed or not, include those on the perfect crystal."]}}